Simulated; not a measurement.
{"formula": "Rb3PaSe8", "space_group": "I-42m", "property": "orbital make-up of the electronic states", "method": {"name": "r²SCAN+rVV10, with Löwdin's projections of the states", "program": "our DFT code", "known_error": "In our tests on 61 crystals, our DFT code and VASP agreed within 0.05 eV on a centre and 1 point on a share nine times in ten, but another choice of orbitals often changes a share by 10 to 60% of itself, and typically moves a centre by 0.1 eV, or by 0.3 for an early metal's d and 0.7 for a metal's p."}, "notes": ["Our DFT code projects the states on free atoms' orbitals, made orthogonal by Löwdin's method, and our own script averages over energy, so counts and shares are approximate.", "A shell's centre is the mean energy of the middle 80% of its filled states, over all its element's atoms, and its marks are the means around their 10% and 90% points. Its count includes its share of the bonds, so a formally empty shell has one too.", "Energies are from the valence-band top, and states are counted down to −12 eV, or −17 for Rb 4p, Pa 6d and Se 4p. A shell may have gaps between its marks, so its centre is a mean and needn't be a level. Weight in a distant band can pull a mark far out, and the centre too.", "In reality the 5f states of Pa are much changed by spin–orbit coupling and by correlation, which are left out, so their figures are only a rough guide.", "The shares of the highest filled and the lowest empty state are means over any states that are degenerate with them. Those within 0.3 eV can differ, since a flatter band nearby can outweigh that state.", "The rest of the states lies in shells that aren't named, such as most elements' outer s, or in no orbital, as between the atoms. Most metals' empty p shells aren't projected on, so their neighbours' counts and shares take in part of that weight.", "The d shell of Pa is wide enough to take in part of the neighbours' states, so its weight in the filled states can be too high.", "These states are calculated without spin–orbit coupling, which would split Rb 4p and Se 4p.", "The remaining notes are on the crystal's structure and ground state.", "Few compounds of Pa have been made, so a missing competing phase is likelier than usual.", "The gap in r²SCAN+rVV10 is typically 20 to 30% too narrow, by our tests.", "With spin–orbit coupling a gap in r²SCAN+rVV10 is usually too narrow, so it needn't be nearer the real one than the gap without."], "structure": {"cell": {"a": 8.884, "c": 10.014}, "sites": [["Rb", "2a", 0, 0, 0], ["Rb", "4d", 0, 0.5, 0.25], ["Pa", "2b", 0, 0, 0.5], ["Se", "8i", 0.1427, 0.1427, 0.2827], ["Se", "8i", 0.2277, 0.2277, 0.4951]], "relaxed_in": "r²SCAN+rVV10", "starting_structure": "a calculated one from the Alexandria database"}, "values": {"filled_shells": {"Rb 4p": {"electrons_per_atom": 6.0, "centre_eV": -10.9, "lower_mark_eV": -11.5, "upper_mark_eV": -10.7}, "Pa 6d": {"electrons_per_atom": 2.8, "centre_eV": null, "lower_mark_eV": null, "upper_mark_eV": -1.4}, "Pa 5f": {"electrons_per_atom": 1.7, "centre_eV": -1.47, "lower_mark_eV": -3.8, "upper_mark_eV": -0.6}, "Se 4p": {"electrons_per_atom": 4.4, "centre_eV": -2.47, "lower_mark_eV": -4.9, "upper_mark_eV": -0.6}}, "shares_within_0.3_eV_of_the_valence_band_top_percent": {"Se 4p": 95, "Pa 5f": 2, "Pa 6d": 1, "the rest": 2}, "shares_within_0.3_eV_of_the_conduction_band_bottom_percent": {"Pa 5f": 80, "Se 4p": 16, "Pa 6d": 1, "the rest": 3}, "shares_of_the_highest_filled_state_percent": {"Se 4p": 97, "Pa 5f": 2, "the rest": 1}, "shares_of_the_lowest_empty_state_percent": {"Pa 5f": 86, "Se 4p": 8, "the rest": 5}}, "ground_state": {"method": "r²SCAN+rVV10", "program": "our DFT code", "energy_above_hull_meV_per_atom": 0, "magnetic_order": "none"}, "notes_on_the_results": {"notes": ["Part of Pa 6d lies far down, among the s bands, which pull its lower mark down to −13.1 eV, and can pull its centre too, which comes out at −4.42 eV, so neither is given as a value.", "The highest energy at which Rb 4p holds most of the states is −10.51 eV, and the next band begins 5.45 eV above that."]}, "run_times": {"this_property": ["Our DFT code, r²SCAN+rVV10 single point with density of states (12 atoms, 4×4×4 k-mesh, 9×9×9 k-mesh for the density of states): 1.9 min on 16 vCPUs (Intel Xeon)."]}}